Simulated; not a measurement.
{"formula": "SrBi2Nb2O9", "space_group": "Cmc2_1", "property": "point defect", "of": {"defect": "Li on Sr's site"}, "method": {"name": "r²SCAN supercell at one k-point, searched from several starting structures in PBEsol, corrected for its size, and set against HSE06's band edges", "program": "VASP 6.6.1, with our DFT code for the band edges and the permittivity, and pydefect 0.10.1 for the correction", "known_error": "Twenty-four acceptors' levels were 0.26 eV from measured ones on average, and mostly too deep; formation energies were 0.5 eV off for Schottky and Frenkel pairs, nearly all in halides, and a like calculation of neutral oxygen vacancies was 0.8 eV off."}, "notes": ["Charges from +1 to −1 were calculated, in a supercell of 112 atoms whose images lie 11.2 Å apart. There, at one mean-value k-point, away from Γ, VASP relaxed eleven defect structures with PBEsol, and then, with r²SCAN, the best at each charge that the defect held. A relaxation stops, often at its first step in the second functional, once it is predicted to gain under 4 meV more in the first or 8 meV in the second, and that gain is counted. One that runs out of steps may have up to 50 meV left. The size correction (after Kumagai and Oba) uses a static permittivity of 49 to 185 by axis.", "This Li has no valence electron left to give once the defect's charge is −1, so at +1 the further holes are on the host's atoms. Only the nearest neighbours are listed, so longer bonds may be left out. In such a compound of Bi and Nb, HSE06's gap may be too wide as well as too narrow, and the levels' depths err with it. The edges' error also passes into the formation energies of charged states, and of those with a shallow or localised carrier."], "caution": "Some of these results are doubtful; see the notes after them.", "values": {"host_band_gap_eV": 3.64, "stable_charges": [1, -1], "further_charges_may_be_stable": true, "transition_levels": [{"charges": "+1/-1", "above_valence_band_eV": 0.76, "below_conduction_band_eV": 2.88}], "formation_energy_with_fermi_level_at_valence_band_top_eV": {"+1": 1.1, "-1": 2.63}, "formation_energy_with_fermi_level_in_mid_gap_eV": 0.81, "growth_for_these_energies": {"favours_the_defect": "most", "chemical_potentials_from_elements_at_0_K_eV": {"Li": -2.99, "Sr": -6.19}, "in_equilibrium_with": ["O₂ gas at 1000 K and 1 bar", "solid LiNbO₃ from the Materials Project", "solid LiBi₄Nb₃O₁₄ from the Materials Project"]}}, "structure": {"cell": {"a": 24.981, "b": 5.573, "c": 5.591}, "sites": [["Sr", "4a", 0, 0.25, 0], ["Bi", "8b", 0.1998, 0.2188, 0.078], ["Nb", "8b", 0.0835, 0.2504, 0.4966], ["O", "4a", 0, 0.297, 0.4636], ["O", "8b", 0.0675, 0.0188, 0.7378], ["O", "8b", 0.0847, 0.4754, 0.1987], ["O", "8b", 0.1567, 0.1833, 0.4613], ["O", "8b", 0.2501, 0.479, 0.2829]], "relaxed_in": "r²SCAN", "starting_structure": "a calculated one from the Materials Project"}, "ground_state": {"method": "r²SCAN", "program": "our DFT code", "energy_above_hull_meV_per_atom": 0, "magnetic_order": "none"}, "notes_on_the_results": {"notes": ["Aligned by the mean electrostatic potential, HSE06's valence-band top lies 0.58 eV below r²SCAN's, and its conduction-band bottom 0.26 eV above r²SCAN's, whose gap is 2.80 eV with the supercell's settings. These values leave out spin–orbit coupling, which widens the ground state's gap by 0.02 eV. Unless it is said below, a deep level stays put while those edges move, so its depth changes by that edge's shift.", "The level (+1/−1) takes more than one electron at once, but there the charge 0 lies 0.09 eV higher with its hole self-trapped (and its self-interaction taken out), so near that a negative U isn't shown.", "At a charge of −1, it has 6 O at 2.16 to 2.78 Å, where Sr had 10 O at 2.53 to 3.05 Å (of which 4 O are now 3.15 to 3.32 Å away), and lies 0.7 Å off the site. At a charge of +1, it has 9 O at 2.07 to 2.85 Å, where Sr had 10 O at 2.53 to 3.05 Å (of which 1 O is now 3.46 Å away), and lies 0.4 Å off the site, and one O atom has moved 1.2 Å towards the defect's site, and two O have formed a bond of 1.51 Å.", "The following capture's numbers are only for information, and aren't settled, since one of its two states is never stable. At a charge of 0 the defect can capture an electron from the conduction-band bottom, which frees 2.97 eV. The atoms then move, by 5.1 amu^½ Å in mass-weighted distance, and give 1.19 eV to phonons, so the emission peaks at 1.78 eV. Of that relaxation, 0.27 eV is the correction for the cell's size, mostly for the ions' polarisation beyond it. The motion and its forces are only those within the cell. By the forces that set off that motion, the phonons' mean energy is 54 meV, and so the Huang–Rhys factor is 22. That makes the band 0.60 eV wide at half its height in the cold, and 0.68 eV at 300 K. The two states' parabolas cross 0.67 eV up, which is the classical barrier to capture without light. Any error in HSE06's gap passes into these energies. This capture is at the level (0/−1), 0.67 eV above the valence-band top and 2.97 eV below the conduction-band bottom. That isn't among the levels above, since the state at a charge of 0 misses being stable by 0.09 eV where it comes nearest. In that state the hole traps itself. 76% of its orbital is on one O. The O's 2 bonds to Nb, of 2.09 Å, lengthen by 0.18 Å, and its 3 bonds to Sr, of 2.58 to 3.02 Å, change by between −0.11 and +0.07 Å. Farther out, one Li at 3.30 Å moves most, by 0.68 Å.", "With the Fermi level at the valence-band top, the formation energy is 1.96 eV at a charge of 0. By these runs that charge is never stable.", "O₂ is taken as no richer than at 1000 K and 1 bar, and all else is at 0 K. With the Fermi level less than 1.01 eV below the conduction-band bottom its energy is below zero, so it would form until it had pushed the Fermi level back.", "The remaining notes are on the crystal's structure and ground state.", "Without spin–orbit coupling, a wide gap in r²SCAN of an oxide of Bi is typically within about 10% of the measured edge of absorption."]}, "run_times": {"this_property": ["Our DFT code, r²SCAN single point (28 atoms, 36 k-points): 16 s on 4 vCPUs (Intel Xeon 6975P-C).", "Our DFT code, HSE06 single point (28 atoms, 36 k-points): 2.2 min on 16 vCPUs (AMD EPYC).", "Our DFT code, HSE06 single point with band energies (28 atoms, 36 k-points, bands at 1 k-point): 3.3 min on 16 vCPUs (AMD EPYC).", "Our DFT code, r²SCAN single point with band energies (28 atoms, 72 k-points, bands at 4 k-points): 15 s on 16 vCPUs (AMD EPYC).", "Our DFT code, r²SCAN DFPT Γ-point phonons, permittivity and Born charges with their ground state (28 atoms, 48 k-points, further k-points of its own for the field's response): 3.0 min on 16 vCPUs (AMD EPYC).", "pydefect, finite-size charge corrections, 27 runs: 2 to 5 s each on 4 vCPUs, summing to 84 s.", "Its runs, timed or not, include those on the perfect crystal, and any on an element, but not those behind its hull of competing phases."]}}